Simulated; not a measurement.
{"formula": "V3O3(PO4)", "space_group": "R3m", "property": "relaxed structure and formation energy", "method": {"name": "r²SCAN+U (U = 1 eV on V)", "program": "dft", "known_error": "On oxides and halides with a U in our tests, it missed measured formation enthalpies by 0.03 eV per atom and volumes by 1% on average. Its competing phases and elements may have used any of our builds. Put on one zero, their energies agreed within 0.13 meV per atom in nine of ten, but about one magnetic run in fifty ended in another state."}, "notes": ["The hull is built from a list of measured and predicted phases of these elements, in the same method. Most of those were relaxed by a learned potential and then loosely by DFT, which in a few left the potential's cell as it was.", "The energies of the metals with a U, and of O₂, F₂ and Cl₂, each have a shift that is fitted to measured formation enthalpies.", "A label such as O1 counts that element's sites, in the structure's order.", "The formation energy is relative to V's fitted energy, black P (measured enthalpies usually start from red P or else from white P, which lies higher) and O₂'s fitted energy.", "Our list of phases has no other structure of this formula, so none was compared.", "In our tests on oxides, the gap in r²SCAN with a U missed measured ones by 0.5 eV on average, and was about as often too wide as too narrow.", "r²SCAN+U can choose the wrong magnetic order, or give one to a crystal that really has none."], "caution": "Some of these results are doubtful; see the notes after them.", "values": {"formation_energy_eV_per_atom": -2.53, "energy_above_hull_meV_per_atom": 20, "band_gap_eV": 1.32, "gap_is_direct": false, "least_direct_gap_eV": 1.38, "density_g_per_cm3": 3.82, "volume_Å3_per_atom": 11.7, "magnetic_order": "ferromagnetic", "kind_of_order_is_decided_in_this_method": true, "net_moment_μB_per_formula_unit": 6.0, "dimensions_of_bonding": 3, "is_polar": true, "nearest_neighbours_Å": {"P–O": 1.52, "V–O": 1.9}, "neighbours": {"V": "5 O at 1.90 to 2.16 Å [VO₅ trigonal bipyramid]", "P": "4 O (3 at 1.52 and 1 at 1.59 Å)", "O1": "1 P at 1.59 Å and 3 V at 2.16 Å", "O2": "3 V (2 at 1.90 and 1 at 1.94 Å)", "O3": "1 P at 1.52 Å and 1 V at 1.97 Å (P–O–V 150°)"}, "shortest_distances_of_other_pairs_Å": {"V–V": 3.07}, "lowest_mixture_of_other_formulas": [{"formula": "V4O3(PO4)2", "space_group": "P-1", "share_of_atoms": 0.773, "formation_energy_eV_per_atom": -2.559, "structure_is_from": "our own calculations"}, {"formula": "V2O3", "space_group": "C2/c", "share_of_atoms": 0.227, "formation_energy_eV_per_atom": -2.517, "structure_is_from": "the Materials Project"}], "energy_above_that_mixture_meV_per_atom": 20}, "structure": {"cell": {"a": 8.012, "c": 6.942}, "sites": [["V", "9b", 0.1278, 0.8722, 0], ["P", "3a", 0, 0, 0.5945], ["O", "3a", 0, 0, 0.8233], ["O", "9b", 0.2098, 0.7902, 0.7733], ["O", "9b", 0.2278, 0.7722, 0.2019]], "relaxed_in": "r²SCAN+U (U = 1 eV on V)", "before_relaxation": {"source": "a calculated one from the Open Quantum Materials Database", "space_group": "R3m", "cell": {"a": 8.038, "c": 7.015}, "sites": [["V", "9b", 0.1291, 0.8709, 0], ["P", "3a", 0, 0, 0.598], ["O", "3a", 0, 0, 0.8255], ["O", "9b", 0.2088, 0.7912, 0.7725], ["O", "9b", 0.2275, 0.7725, 0.2067]]}}, "notes_on_the_results": {"notes": ["A learned potential took the relaxation's first steps, and DFT finished it. Its relaxation looked for no distortion of lower symmetry, except any that an order of spins or orbitals brings. A separate calculation of its harmonic phonons, in the same method, gave an imaginary mode. That may mean that the crystal would distort at 0 K, but in a metal or a magnet it can also be only an error of that calculation. These values are for the structure as given.", "Through its 5 O, V shares edges with 2 V, and corners with 4 V (V–O–V 125°) and 2 P. Through its 4 O, P shares corners with 6 V.", "The relaxed crystal is itself among the listed phases, one from OQMD.", "Occupations of the d shells' natural orbitals, out of 1 for each spin, with U = 1 eV on V: V, majority 0.97 × 2, 0.26, 0.24, 0.20 and minority 0.18, 0.17, 0.14, 0.07, 0.06.", "The electrons with a U may settle in several states, and this is the lowest that a search found in this cell.", "The band gap is indirect, from the zone-boundary point k = (0, 1, 0.5) to Γ. Both edges of the gap belong to the majority spin. The least direct gap within one spin lies at Γ. Here k is in the reciprocal axes of the conventional cell."]}, "run_times": {"relaxation_and_ground_state": ["The learned potential PET-OMat, first guess at the structure, which DFT may not use (11 atoms): 15 s on 4 vCPUs (AMD EPYC).", "r²SCAN+U single point, 17 runs: from 7 s (11 atoms, 54 k-points, light settings) to 28 s (11 atoms, 7×7×7 k-mesh, spin-polarised) on 4 vCPUs (AMD EPYC), summing to 4.0 min.", "r²SCAN+U single point, 2 runs (22 atoms, spin-polarised): 8 s (32 k-points, light settings) and 27 s (216 k-points) on 16 vCPUs (AMD EPYC).", "r²SCAN+U search for the lowest filling of the orbitals, 2 runs (11 atoms, 3×3×3 k-mesh, spin-polarised, light settings): 8 to 9 s each on 4 vCPUs (AMD EPYC).", "r²SCAN+U relaxation (11 atoms, 100 k-points, spin-polarised, 7 steps): 37 s on 4 vCPUs (AMD EPYC).", "r²SCAN+U relaxation (22 atoms, 216 k-points, spin-polarised, 6 steps): 61 s on 16 vCPUs (AMD EPYC).", "r²SCAN+U single point with band energies, 2 runs (11 atoms, 432 k-points, spin-polarised): 12 s (bands at 37 k-points) and 13 s (bands at 66 k-points) on 16 vCPUs (AMD EPYC).", "r²SCAN+U single point with band energies, 2 runs (11 atoms, 432 k-points, spin-polarised): 25 s (bands at 6 k-points) and 26 s (bands at 4 k-points) on 4 vCPUs (AMD EPYC).", "Together these used 56 vCPU-minutes."]}}